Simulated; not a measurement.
{"material": "amorphous Ga₄₆In₃₅Sn₁₉ oxide", "nominal_atomic_percent": {"Ga": 17.73, "In": 13.49, "O": 61.46, "Sn": 7.32}, "how_its_cells_were_made": "The learned potential PET-MAD-S 1.6 cooled 6 melts of about 98 atoms (starting temperature 2900 to 3900 K) at 65 to 86 K/ps, with its pressure corrected to DFT's, to 45% of their starting temperature, and then to 300 K in a few ps. VASP, in r²SCAN+rVV10 without spin, then relaxed each glass's atoms and volume at 0 K. Springs kept the hot anions from pairing. So fast a quench leaves more disorder than a real glass has, and the composition may really crystallise or unmix.", "cell": "Number 6 of 6. One cell's values scatter about the glass's.", "atoms_in_the_cell": {"Ga": 17, "In": 13, "O": 59, "Sn": 7}, "structure": {"method": "A learned potential's quench, last relaxed in r²SCAN+rVV10 by our DFT code.", "cubic_cell_side_angstrom": 10.801, "positions_angstrom": {"Ga": [[6.58, 3.06, 3.75], [9.85, 8.06, 9.32], [5.79, 5.58, 5.81], [7.25, 7.57, 0.1], [3.93, 8.45, 6.91], [7.49, 0.37, 3.12], [6.53, 1.89, 7.68], [0.26, 1.63, 8.28], [0.92, 7.19, 6.12], [9.08, 0.94, 5.72], [1.54, 8.84, 0.24], [9.88, 9.09, 4.26], [9.99, 3.0, 3.4], [8.68, 3.05, 9.79], [3.15, 5.41, 7.97], [2.57, 5.62, 0.58], [10.16, 6.17, 3.81]], "In": [[2.54, 7.54, 3.1], [6.29, 4.94, 8.79], [3.57, 1.98, 8.59], [6.85, 9.81, 7.45], [1.27, 10.37, 6.44], [5.96, 2.85, 0.58], [6.99, 0.04, 10.8], [8.63, 7.32, 6.72], [8.6, 4.12, 6.29], [4.58, 9.9, 1.77], [8.86, 5.41, 0.91], [9.92, 0.76, 0.8], [1.77, 3.37, 5.95]], "O": [[2.15, 8.56, 6.46], [7.24, 8.6, 5.79], [9.45, 7.72, 3.21], [4.85, 1.67, 6.97], [1.02, 3.67, 4.03], [6.3, 6.32, 4.12], [1.09, 6.77, 4.31], [6.71, 0.51, 8.88], [7.77, 3.23, 8.1], [5.33, 0.87, 0.95], [4.34, 6.26, 0.42], [8.4, 8.72, 8.39], [9.59, 2.63, 5.19], [9.69, 4.75, 2.69], [8.8, 10.59, 4.32], [1.88, 0.8, 8.43], [3.43, 5.55, 3.01], [6.31, 6.92, 9.44], [0.79, 10.29, 1.17], [3.73, 3.3, 4.84], [4.96, 9.26, 8.22], [10.33, 0.51, 7.0], [7.9, 1.96, 0.27], [9.98, 4.38, 10.18], [1.55, 5.62, 6.89], [2.48, 3.58, 7.9], [7.36, 4.39, 10.53], [5.6, 3.9, 2.35], [0.6, 10.17, 4.36], [6.3, 9.74, 3.07], [8.1, 2.27, 3.01], [5.86, 1.38, 3.95], [4.63, 7.87, 2.76], [2.01, 5.46, 9.62], [10.13, 6.57, 8.19], [7.42, 0.85, 6.42], [8.36, 10.44, 1.52], [10.3, 8.43, 6.01], [6.7, 3.9, 5.33], [2.27, 1.22, 5.66], [3.49, 7.18, 8.36], [9.06, 7.34, 0.03], [6.04, 8.96, 0.23], [3.08, 1.51, 2.98], [10.03, 1.66, 9.75], [1.63, 7.17, 1.2], [7.31, 5.75, 7.03], [9.65, 5.74, 5.54], [2.83, 9.62, 2.9], [10.66, 3.37, 7.52], [7.09, 6.44, 1.53], [4.56, 9.92, 5.46], [0.57, 8.93, 9.54], [0.05, 1.71, 2.4], [3.37, 9.17, 0.06], [2.45, 3.88, 1.13], [4.81, 4.92, 7.3], [5.17, 3.01, 9.45], [4.65, 7.22, 5.74]], "Sn": [[2.82, 3.59, 3.04], [4.59, 7.96, 9.82], [5.33, 5.98, 2.33], [0.38, 4.96, 8.65], [4.22, 1.18, 5.07], [1.5, 0.31, 2.88], [5.75, 8.41, 4.46]]}}, "density": {"method": "The volume that VASP's r²SCAN+rVV10 gave after the learned potential's quench.", "known_error": "It was 4% from the measured density (root mean square) in 45 oxide glasses and dense films.", "g_per_cm3": 5.87}, "thermal_conductivity": {"method": "Calculated by the harmonic theory of Allen and Feldman, in r²SCAN+rVV10 without spin, by our plane-wave PAW DFT code. That relaxed the cell's atoms again at its volume, to 0.003 eV/Å, and found its force constants by perturbation theory, at 500 eV and Γ. They were interpolated to 4×4×4 wavevectors, with the long-ranged forces of the Born charges. A mode's diffusivity sums its couplings to the others by the heat flux, and we gave that sum's delta function a Gaussian's standard deviation of 1.1 meV, which is four spacings of the lower half of the modes. The modes have Bose–Einstein statistics, and the structure is frozen at every temperature. Anharmonicity, the long free paths of sound waves, any electrons' heat and a film's interfaces are left out.", "known_error": "It usually reads low, and it failed its check on films. For about 55 bulk oxide glasses at room temperature, it gave a median 0.8 of the measured value, and 0.65 to 1.1 for eight in ten. About a quarter of those were measured as diffusivities, which we multiplied by our own heat capacities. For 19 oxide and nitride films the median was 0.8 too, but that range was 0.5 to 1.6, and it predicted the changes between one laboratory's films no better than assuming none. In–Zn and In–Ga–Zn oxides read 0.45 to 0.75, and no oxide of Hf or Zr could be checked. Other temperatures are nearly unchecked, and the cold values can be much lower still, as Si₃N₄'s was at 100 K.", "at_300_k_w_per_m_k": 0.72, "along_x_y_and_z_at_300_k_w_per_m_k": [0.696, 0.762, 0.701], "by_temperature_w_per_m_k": {"100 K": 0.416, "150 K": 0.539, "200 K": 0.621, "250 K": 0.679, "300 K": 0.72, "400 K": 0.77, "500 K": 0.798, "600 K": 0.814}}, "dielectric_response": {"method": "Perturbation theory in r²SCAN+rVV10 by our DFT code, on a shifted 2×2×2 mesh, with the ions' part from the harmonic modes at Γ. One soft mode can dominate that part in a cell.", "known_error": "These weren't themselves checked against measurements. In 356 oxide cells both constants were a median 2% above those of a method in VASP, whose static constant erred by about 25% against measured oxides. That one was 1.6 to 1.8 times too high for five of nine films with much La or Zr, and only 0.4 to 0.6 of the four highest measured constants, those of Nb₂O₅, SrTa₂O₆, LaLuO₃ and a bismuth borate.", "electronic_dielectric_constant": 3.91, "static_dielectric_constant": 13.5, "mean_born_charges_e": {"Ga": 2.93, "In": 3.2, "O": -2.02, "Sn": 3.92}}, "run_times": ["r²SCAN+rVV10 relaxation, perturbation theory with a field and Allen–Feldman sums in our DFT code (96 atoms): 736 s on 16 vCPUs (AMD EPYC)."]}